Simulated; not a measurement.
{"formula": "NiP2Se6", "space_group": "C2", "property": "electronic permittivity and Born charges", "method": {"name": "HSE06 perturbation theory, with the ions held, on the structure from r²SCAN+rVV10", "program": "dft", "known_error": "In our tests of HSE06 on 19 crystals without moments, the electronic permittivity was typically 2% from the measured one, and at worst 35% too low."}, "notes": ["The structure's stability wasn't tested in HSE06."], "caution": "Some of these results are doubtful; see the notes after them.", "structure": {"cell": {"a": 6.084, "b": 10.543, "c": 6.838, "beta": 106.07}, "sites": [["Ni", "2a", 0, 0, 0], ["P", "4c", 0.0515, 0.667, 0.1648], ["Se", "4c", 0.2271, 0.8501, 0.245], ["Se", "4c", 0.224, 0.1511, 0.2422], ["Se", "4c", 0.2265, -0.001, 0.7591]], "relaxed_in": "r²SCAN+rVV10", "starting_structure": "a calculated one from the Alexandria database"}, "values": {"electronic_permittivity": null, "refractive_index": null, "principal_refractive_indices": null, "birefringence": null, "reflectance_below_the_gap": null, "electronic_polarisability_Å3_per_formula_unit": null, "electronic_permittivity_tensor": null, "born_charges_e": null}, "ground_state": {"method": "r²SCAN+rVV10", "program": "dft", "energy_above_hull_meV_per_atom": 45, "magnetic_order": "none"}, "notes_on_the_results": {"notes": ["The numbers that follow are only as calculated, and are too unsure to count as results. The response to a field didn't converge with the k-points of our usual mesh, and no finer one was run.", "Electronic permittivity ε∞, with the ions held: 12.93 along b, and from 7.02 to 12.59 in the plane of a and c, with a mean of 10.85. Well below the gap and above the vibrations, the mean gives a refractive index of 3.293, and the birefringence is 0.947. Light that passes straight through the layers has indices of 3.547 and 3.596, which differ by 0.049.", "Born charges in e, as means over directions: Ni +0.05, P +1.43 (principal values −0.02, +2.11 and +2.19), Se1 −0.56 (principal values −1.55, −0.29 and +0.16), Se2 −0.47 (principal values −1.39, −0.33 and +0.29), Se3 −0.42 (principal values −1.44, −0.23 and +0.42).", "Where the gap without exact exchange is narrow or closed, as it is here, HSE06's electronic permittivity can be far off.", "The remaining notes are on the crystal's structure and ground state.", "In r²SCAN+rVV10, a gap as narrow as this crystal's is often half the real one, or less."]}, "run_times": {"this_property": ["HSE06 single point (9 atoms, 36 k-points): 33 s on 16 vCPUs (Intel Xeon).", "HSE06 DFPT permittivity and Born charges with their ground state (9 atoms, 36 k-points): 14 min on 16 vCPUs (AMD EPYC).", "Together these used 3.9 vCPU-hours."]}}